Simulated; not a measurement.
{"formula": "RbLaPuCl6", "space_group": "P-31c", "property": "magnetic ordering temperature, exchange couplings and magnons", "method": {"name": "r²SCAN+U (U = 1 eV on Pu) fit to collinear orders' energies, with a classical Monte Carlo", "program": "The DFT code and UppASD 6.0.2", "known_error": "Our tests had too few crystals with such spins to give its error."}, "notes": ["These values belong to the calculated collinear order, which may well not be the real one, and another order would have others.", "The couplings are from the energies of collinear orders, with the relaxed crystal held. 9 runs were made, in cells of up to 36 atoms. The k-meshes have 16 to 48 points.", "The Curie–Weiss temperature is much rougher than an ordering temperature, and can have the wrong sign where couplings compete.", "With the same couplings, quantum spins S would have mean-field and Curie–Weiss temperatures (S + 1)/S times as large as these classical ones.", "With a U the couplings and magnons may still be too strong. Classical spins order too low, which can hide that in the temperature.", "The remaining notes are on the crystal's structure and ground state.", "The ground state's two gaps alone don't show whether spin–orbit coupling has inverted the bands.", "With spin–orbit coupling a gap in r²SCAN+U is usually too narrow, unless the bands are inverted, so it needn't be nearer the real one than the gap without.", "r²SCAN+U can choose the wrong magnetic order, or give one to a crystal that really has none."], "caution": "Some of these results are doubtful; see the notes after them.", "values": {"curie_temperature_K": null}, "structure": {"cell": {"a": 7.487, "c": 13.605}, "sites": [["Rb", "2b", 0, 0, 0], ["La", "2c", "1/3", "2/3", 0.25], ["Pu", "2d", "2/3", "1/3", 0.25], ["Cl", "12i", 0.0055, 0.3705, 0.136]], "relaxed_in": "r²SCAN+U (U = 1 eV on Pu)", "starting_structure": "a calculated one from the Alexandria database"}, "ground_state": {"method": "r²SCAN+U", "program": "dft", "energy_above_hull_meV_per_atom": 49, "magnetic_order": "ferromagnetic", "kind_of_order_is_decided_in_this_method": false}, "notes_on_the_results": {"notes": ["Because of the f moments of Pu, none of the figures below is given as a value.", "They are fitted to E = −Σ J e·e over pairs of unit vectors, so a positive J favours parallel spins. There are 2 couplings, out to 8.1 Å, which take in those of longer bonds. The fit misses the energies by 0.00 meV per spin, where those energies span 0.85 meV per spin. The spins are Pu 6.0 μB, by the orders' net moments. Spin–orbit coupling is left out, and the functional describes the f moments of Pu badly, so what follows may be far from the truth.", "The chief couplings in meV, each with the first atom's number of such neighbours: Pu–Pu +0.20 (6 at 7.49 Å), +0.01 (6 at 8.06 Å).", "All of one atom's couplings add up to: Pu +1.28 meV.", "In the model this order is stable against every small turn, so no spiral, canting or other order lies lower.", "In a classical Monte Carlo (UppASD) it orders at 3.3 K, against 5.0 K in mean field. The Curie–Weiss temperature is +5.0 K for these classical spins.", "Magnons, by UppASD's linear spin-wave theory without anisotropy: their band is 0.63 meV wide, and the stiffness D of ħω = Dq² is 2.7 meV Å², the geometric mean of three principal values that run from 0.60 to 5.7. That is an exchange stiffness A of 0.02 pJ/m.", "The remaining notes are on the crystal's structure and ground state.", "The lowest calculated mixture of competing phases rests on the fitted energy of Pu, with which that metal's compounds can be off by 1 eV for each of its atoms. Alloys and other metal-rich compounds of Pu are left out in r²SCAN+U, and one of them might lower the mixture.", "The ground state's moments on plutonium are the spins alone, without the orbital moments that spin–orbit coupling brings. The real moments on plutonium, and their order, may be quite different, or they may vanish.", "The magnetic order is undecided, since the lowest states are too close to rank with confidence. The spins lie 7.5 Å or more apart and hardly couple, so they would be paramagnetic at all but the lowest temperatures."]}, "run_times": {"this_property": ["r²SCAN+U single point, 9 runs (spin-polarised): from 38 s (18 atoms, 48 k-points) to 3.2 min (36 atoms, 16 k-points) on 16 vCPUs (Intel Xeon), summing to 20 min.", "UppASD, classical Heisenberg Monte Carlo temperature scan with the model's ground state and spin waves (2 spins and 12 couplings per cell, supercells of some thousands of spins): 22 s on 16 vCPUs (AMD EPYC).", "Together these used 5.4 vCPU-hours."]}}